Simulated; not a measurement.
{"formula": "RbK2MnBr6", "space_group": "P2_1/c", "property": "magnetic ground state among collinear orders", "method": {"name": "r²SCAN+U+rVV10 (U = 1.7 eV on Mn)", "program": "dft", "known_error": "On oxides and halides with a U in our tests, it told rightly whether a magnet has a net moment or is an antiferromagnet in 158 of 184, missed measured ordered moments by 0.3 μB on average, and gave an order to 10 of 11 that really have none. Its competing phases and elements may have used any of our builds. Put on one zero, their energies agreed within 0.13 meV per atom in nine of ten, but about one magnetic run in fifty ended in another state."}, "notes": ["The moments are spins alone, and a site's is that within a sphere whose radius is about 0.4 of its atom's shortest bond.", "A label such as Br1 counts that element's sites, in the structure's order.", "In our tests on five chlorides and bromides, the gap in r²SCAN with a U was up to 1.5 eV too narrow."], "caution": "Some of these results are doubtful; see the notes after them.", "structure": {"cell": {"a": 7.457, "b": 8.423, "c": 12.396, "beta": 121.62}, "sites": [["Rb", "2a", 0, 0, 0], ["K", "4e", 0.1994, 0.0877, 0.7424], ["Mn", "2d", 0.5, 0, 0.5], ["Br", "4e", 0.1804, 0.1548, 0.4585], ["Br", "4e", 0.2598, 0.7275, 0.4066], ["Br", "4e", 0.4302, 0.0707, 0.2864]], "relaxed_in": "r²SCAN+U+rVV10 (U = 1.7 eV on Mn)", "starting_structure": "a calculated one from the Alexandria database"}, "values": {"magnetic_order": "ferromagnetic", "kind_of_order_is_decided_in_this_method": false, "net_moment_μB_per_formula_unit": 4.0, "magnetisation_T": 0.14, "site_moments_μB": {"Mn": 4.02, "Br1": -0.06, "Br3": -0.07}, "list_of_orders": [{"order": "parallel spins", "energy_meV_per_magnetic_atom": 0}, {"order": "spins opposed in all of the Mn–Mn pairs at 7.46 Å and none at 7.49 Å", "energy_meV_per_magnetic_atom": 0.3}, {"order": "spins opposed in all of the Mn–Mn pairs at 7.46 Å and half at 7.49 Å", "energy_meV_per_magnetic_atom": 0.8}, {"order": "spins opposed in none of the Mn–Mn pairs at 7.46 Å and half at 7.49 Å", "energy_meV_per_magnetic_atom": 0.9}]}, "ground_state": {"method": "r²SCAN+U+rVV10", "program": "dft", "energy_above_hull_meV_per_atom": 70}, "notes_on_the_results": {"notes": ["By their coarse meshes of k-points, the list's energies can be several meV off.", "The magnetic order is undecided, since the lowest states are too close to rank with confidence. One of them has opposed spins and no net moment, and the values are for another. The spins lie 7.5 Å or more apart and hardly couple, so they would be paramagnetic at all but the lowest temperatures.", "This is the lowest state found from six collinear starts. The list's distances and energies, per Mn, are from rougher runs with fewer k-points, on the structure relaxed from parallel spins. With the full k-points, and relaxed only where that promised a gain, the best other state lies 0.3 meV per Mn higher. The gap depends on the order: in r²SCAN+U+rVV10 and on the same k-points, another state, with opposed spins and no net moment, has a gap that is 0.08 eV wider. The list leaves out further states, from +1.4 up.", "The electrons with a U may settle in several states, and this is the lowest that a search found in this cell."]}}